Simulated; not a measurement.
{"step": "SiCl2OCH(CH3)2* → CH3CH(CH3)O* + SiCl2*", "face": "C54-TiSi₂(131)", "about": "Part of a network of reactions for the thermal atomic layer deposition of TiSi2 on itself. The slab was cut from the crystal at rev-vdW-DF2's lattice (a = 4.805, b = 8.267, c = 8.541 Å), and is 7.5 Å thick, with its lowest 50% of atoms held and Si and Ti outermost. In rev-vdW-DF2 its surface energy is 10% above that of the lowest face that was tried, (111), at chemical potentials midway between those of the film's equilibria with its two neighbouring solids. In rev-vdW-DF2's tests of this slab with Cl, CO and an adatom, a finer k-mesh than the energies' moved an energy of adsorption by up to 0.01 eV (0.8%), a wider cell (where the site was the same) by 0.008 eV (0.5%), and more held layers by 0.01 eV (0.7%), where the percentages are of those energies' mean size. By rev-vdW-DF2's static energies this ending would take up more Si even at the film's Si-poor limit, so a lone fragment here binds to a face that would probably be partly covered. The film is taken to be this form of the crystal, though it may grow in another, or be amorphous.", "method": "Plane-wave PAW DFT in our DFT code. rev-vdW-DF2 made the structures and vibrations, from starts that learned potentials proposed, and r²SCAN+rVV10, optB88-vdW and RPBE are single points on those structures. optB88-vdW is close kin to rev-vdW-DF2, so their agreement shows little, and RPBE has no dispersion, so it binds large fragments too weakly. A star marks what is adsorbed. Each fragment is alone in its cell on a clean face, where a film that grows is crowded and rough. Energies are electronic, with no zero-point energy unless they say so. The slab is Ti24Si48, with its lowest 36 atoms held, in a cell of 1.11 nm² by 25 Å, with a dipole correction. Its k-mesh is 2×2 shifted for structures and 3×3 shifted for energies, which are extrapolated from a Gaussian smearing of 0.2 eV. Each energy had a search for lower electronic states. rev-vdW-DF2's also tested for a magnet, and the other methods have spin only where it found one. Wavenumbers are with the slab held still, so by the reduced mass the stretch of a bond to one of its atoms is too low, by up to about half where that atom is much the lighter. Reactants and products are each at their lowest found, and apart, from runs that aren't among those timed here. Atoms count as bonded within 1.22 times the sum of their covalent radii plus 0.1 Å, and hollows of different stacking aren't told apart.", "search": "The learned potential PET-MAD began 18 scans and 40 guesses with the bonds half made, and refined the lowest, which it also tried at 24 other places. Another learned potential climbed from 32 copies of the lowest tops. DFT tried 3 of the lowest paths, and a lower one may exist. Moves between sites and conformers are taken to be faster than the step. One calculator jumped between all these structures, which is the likely cause of any warning on its trajectory's energy.", "known_errors": ["Against 15 barriers of small molecules on Ru, Rh, Ir and NiAl, derived from measurements (three are those of functionals that match molecular beams, one of them RPBE), the mean absolute error was 0.41 eV (46% of the mean size) in rev-vdW-DF2, 0.50 (55%) in r²SCAN+rVV10, 0.35 (39%) in optB88-vdW and 0.16 (18%) in RPBE. On average rev-vdW-DF2 put the 7 from the gas 0.56 eV (77%) too low, the 5 splittings on the surface 0.29 eV (31%) too low and the 3 recombinations 0.28 eV (22%) too high. In rev-vdW-DF2, 29 differences between them of over 0.2 eV (0.87 on average) were 58% off, and 86% had the right sign. So rev-vdW-DF2 missed our pass mark (0.2 eV and 25%, with differences under 50% off and 85% right in sign). RPBE met it. Trends between faces are barely tested. No measured case had a halogen, a precursor or a large ligand, or was on Mo or a silicide.", "A random 162 steps were searched again on PET-MAD alone, about three times as hard and from another seed. In rev-vdW-DF2 its top was over 0.1 eV lower (about 14% of a typical barrier) in 24, and that much higher in 11. Only 10 of the lower ones were converged saddles that lead to the products, and those were at most 0.5 eV lower.", "As a test of the program alone, VASP made r²SCAN+rVV10 single points on the same structures for 1099 steps of smaller fragments without spin. Its barriers differed from our DFT code's by a mean 0.004 eV (0.6% of their mean size), and by at most 0.03."], "outcome": "The top is a saddle that was converged on DFT's forces, with a negative curvature along its mode. DFT relaxations from its two sides gave the structures before and after it. Those could stop at 0.05 eV/Å, so either may be a shelf and no true minimum.", "top_above_the_reactants_eV": {"rev-vdW-DF2": 0.54, "r²SCAN+rVV10": 0.67, "optB88-vdW": 0.56, "RPBE": 0.48, "range": "0.19 eV, 34% of their mean size (0.13 eV without RPBE)"}, "reaction_energy_eV": {"rev-vdW-DF2": -0.62, "r²SCAN+rVV10": -0.74, "optB88-vdW": -0.56, "RPBE": -0.79, "range": "0.23 eV, 34% of their mean size (0.18 eV without RPBE)", "signs": "agree"}, "rates": {"about": "By transition-state theory, at kT/h over the highest in free energy of the top and the two sides, with no tunnelling, diffusion or count of equivalent paths. Where two fragments meet, a constant is per site, and is to be multiplied by both coverages. The adsorbate's atoms vibrate harmonically on a rigid slab, with imaginary modes and those under 50 cm⁻¹ raised to that, which understates the entropy of what is loosely bound.", "°C": [200, 300, 400], "forward": {"rev-vdW-DF2_zero_point_change_to_the_top_eV": -0.03, "rev-vdW-DF2_prefactor_over_the_top_at_300_°C_per_s": "7.1e+12", "log10_rate_constant_per_s": {"rev-vdW-DF2": [7.4, 8.4, 9.1], "r²SCAN+rVV10": [6.0, 7.3, 8.1], "optB88-vdW": [7.2, 8.2, 8.9], "RPBE": [8.0, 8.9, 9.5], "range": [2.0, 1.6, 1.4], "range_without_RPBE": [1.4, 1.1, 1.0]}}, "backward": {"rev-vdW-DF2_zero_point_change_to_the_top_eV": -0.01, "rev-vdW-DF2_prefactor_over_the_top_at_300_°C_per_s": "3.5e+12", "log10_rate_constant_per_s": {"rev-vdW-DF2": [0.3, 2.4, 3.9], "r²SCAN+rVV10": [-2.3, 0.3, 2.1], "optB88-vdW": [0.7, 2.8, 4.3], "RPBE": [-0.8, 1.5, 3.2], "range": [3.0, 2.5, 2.2], "range_without_RPBE": [3.0, 2.5, 2.2]}}}, "in_rev-vdW-DF2": {"apart": {"SiCl2OCH(CH3)2*": "O to 1 Ti; Si to 2 Ti; Cl to 1 Ti", "CH3CH(CH3)O*": "O to 1 Ti", "SiCl2*": "Cl to 1 Ti (×2); Si to 3 Si and 2 Ti"}, "along_the_path": {"before": {"eV_against_the_top_on_the_structures_mesh": -0.54, "parting_O11–Si12_Å": 1.75, "bonded": "O to 1 Ti; Si to 2 Ti; Cl to 1 Ti"}, "top": {"eV_against_the_top_on_the_structures_mesh": 0.0, "parting_O11–Si12_Å": 2.67, "bonded": "O to 1 Ti; Si to 2 Si and 2 Ti; Cl to 1 Ti"}, "after": {"eV_against_the_top_on_the_structures_mesh": 0.0, "parting_O11–Si12_Å": 2.73, "bonded": "O to 1 Ti; Si to 2 Si and 2 Ti; Cl to 1 Ti"}}, "at_the_top": {"bonds_to_the_slab_Å": {"O11–Ti(s)": [1.82], "Si12–Ti(s)": [2.49, 2.96], "Si12–Si(s)": [2.67, 2.84], "Cl13–Ti(s)": [2.6]}, "own_bonds_Å": {"C1–C5": 1.52, "C5–C7": 1.52, "C5–O11": 1.43, "Si12–Cl13": 2.28, "Si12–Cl14": 2.1}, "bader_charge_e": -0.92, "bader_charges_e": {"C1": 0.02, "C5": 0.5, "C7": 0.02, "O11": -1.1, "Si12": 1.03, "Cl13": -0.7, "Cl14": -0.72}, "work_function_eV": {"clean": 4.38, "with_it": 4.38}, "d_band_centre_of_the_bonded_atoms_when_clean_eV": 1.04, "largest_move_of_a_slab_atom_Å": 0.2, "wavenumbers_cm-1": "21 36 54 59 72 96 105 113 138 164 178 202 233 261 302 316 414 429 493 508 841 903 914 959 1094 1115 1149 1304 1319 1341 1359 1422 1425 1435 1447 2913 2929 2933 2999 3005 3016 3021", "structure_Å": "C1 0.00 0.00 3.37; H2 -1.02 -0.36 3.16; H3 0.24 0.81 2.66; H4 0.02 0.41 4.39; C5 1.01 -1.13 3.24; H6 0.76 -1.93 3.96; C7 2.45 -0.68 3.45; H8 2.70 0.12 2.73; H9 3.14 -1.52 3.29; H10 2.58 -0.30 4.47; O11 0.90 -1.72 1.94; Si12 0.70 -4.37 1.63; Cl13 -1.48 -4.30 2.25; Cl14 1.47 -4.59 3.56; Ti(s) 0.94 -1.83 0.12; Si(s) -0.64 -3.72 -0.79; Ti(s) 1.83 -4.77 -0.56; Si(s) -0.21 -6.22 -0.07; Ti(s) -2.65 -5.01 0.04"}}, "doubts": ["Some of these results are doubtful; see the notes after them."], "notes_on_the_results": {"doubts": ["On a rigid slab the saddle has no imaginary mode, so its lowest one is left out of the rates."]}, "run_times": ["a search for a fragment's poses with the learned potential PET-MAD (86 atoms): 993 s on 16 vCPUs (Intel Xeon).", "a search for a step's saddles with the learned potential PET-MAD (86 atoms): 1,684 s on 16 vCPUs (AMD EPYC).", "rev-vdW-DF2 search for a saddle and its ends in our DFT code, with the learned potential PET-MAD choosing the steps, 2 runs (86 atoms): 257 to 2,830 s each on 16 vCPUs (AMD EPYC).", "rev-vdW-DF2 relaxation of a slab in our DFT code (72 atoms): 31 s on 16 vCPUs (AMD EPYC).", "rev-vdW-DF2 single point on a slab in our DFT code, with a search for lower electronic states, 3 runs (72 to 86 atoms): 14 to 521 s each on 16 vCPUs (AMD EPYC, Intel Xeon).", "r²SCAN+rVV10 single point on a slab in our DFT code, with a search for lower electronic states, 2 runs (72 to 86 atoms): 104 to 114 s each on 16 vCPUs (AMD EPYC).", "optB88-vdW single point on a slab in our DFT code, with a search for lower electronic states, 2 runs (72 to 86 atoms): 31 to 38 s each on 16 vCPUs (AMD EPYC).", "RPBE single point on a slab in our DFT code, with a search for lower electronic states, 2 runs (72 to 86 atoms): 40 to 94 s each on 16 vCPUs (Intel Xeon).", "searches for saddles and their ends with a learned potential, and not DFT (86 atoms): 32 s on one shared H100.", "rev-vdW-DF2 force constants of an adsorbate by finite differences in our DFT code, 3 runs (86 atoms): 246 to 1,234 s each on 16 vCPUs (AMD EPYC, Intel Xeon)."]}